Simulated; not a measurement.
{"formula": "Sc3Cu4Ge4", "space_group": "Immm", "property": "phonon-limited electrical resistivity", "method": {"name": "Harmonic phonons and their coupling to the electrons by linear response in r²SCAN, without spin–orbit coupling, and then the Boltzmann equation, whose result our own script scales to the converged plasma energy", "program": "dft", "known_error": "In our tests it gave 0.35 to 1.6 times the measured resistivities of 37 compounds, and typically 0.85 times."}, "notes": ["The mesh of phonons stands for a supercell 12 Å wide. The electrons' smearing of 0.4 eV, with which the phonons were calculated, can hide a weak charge-density wave. For the sums over the Fermi surface, the phonons and their coupling were interpolated onto a much denser mesh.", "The resistivity that is given without an axis is the inverse of the conductivity's mean over directions, the mean free path is a mean too, and the plasma energy a root mean square.", "In our tests on 20 superconductors, λ in r²SCAN was typically 1.5 times the value inferred from experiment."], "values": {"resistivity_300K_microohm_cm": 20, "resistivity_by_axis_300K_microohm_cm": {"a": 14, "b": 19, "c": 35}, "resistivity_rise_300K_percent_per_K": 0.37, "resistivity_77K_microohm_cm": 2.9, "resistivity_of_8nm_wire_along_best_of_three_axes_300K_microohm_cm": 35, "current_weighted_mean_free_path_300K_nm": 16, "drude_lifetime_300K_fs": 25, "electronic_thermal_conductivity_by_wiedemann_franz_300K_W_per_m_K": 37, "plasma_energy_eV": 3.1, "plasma_energy_by_axis_eV": {"a": 3.8, "b": 3.1, "c": 2.4}, "root_mean_square_fermi_speed_1e6_m_per_s": 0.56, "states_of_both_spins_at_fermi_level_per_eV_per_atom": 0.19, "electron_phonon_coupling_lambda": 0.17, "transport_electron_phonon_coupling": 0.18, "phonon_energy_below_which_half_of_the_transport_coupling_lies_meV": 20, "phonon_energy_below_which_half_of_the_resistivity_at_77K_lies_meV": 14}, "structure": {"cell": {"a": 4.002, "b": 6.508, "c": 13.292}, "sites": [["Sc", "2a", 0, 0, 0], ["Sc", "4j", 0.5, 0, 0.3727], ["Cu", "8l", 0, 0.3064, 0.3281], ["Ge", "4h", 0, 0.1932, 0.5], ["Ge", "4i", 0, 0, 0.2169]], "relaxed_in": "r²SCAN", "starting_structure": "a calculated one from the Materials Project"}, "ground_state": {"method": "r²SCAN", "program": "dft", "energy_above_hull_meV_per_atom": 0, "magnetic_order": "none"}, "notes_on_the_results": {"notes": ["In μΩ cm, the resistivity is 1207 times the transport coupling, λ_tr, over the square of the plasma energy in eV, times 0.95 for how fully 300 K excites the phonons, and times 0.95 for the rest: the current favours the states that scatter least, and the bands change within kT of the Fermi level. The rise with temperature and the value at 77 K are by Ziman's formula, which at 77 K lay 10 to 80% above the full Boltzmann equation in our tests.", "The wire is a square one along a, the best of three directions at right angles, whose walls scatter every electron diffusely. Wires in other directions may differ: in our two tests on cubic metals, they gave up to 7% more in NiAl, and about twice as much in ReO₃.", "The mean free path isn't scaled to the converged plasma energy, and its convergence with the mesh for the Fermi surface wasn't checked. With an eighth of the points on the mesh for the Fermi surface, the resistivity comes out within 1%, and the wire's differs by under 1%. The density of states on the mesh for the Fermi surface is 4% above the converged one, so λ is probably about as much too high. The figure that is given for the states at the Fermi level is the converged one, and not the mesh's. The phonons' own mesh wasn't refined. The phonons were calculated directly at none of the wavevectors that would double the primitive cell, so an instability there could be missed."]}, "run_times": {"this_property": ["r²SCAN single point, 2 runs (11 atoms): 4 s (48 k-points) and 30 s (480 k-points) on 4 vCPUs (Intel Xeon 6975P-C).", "r²SCAN relaxation (11 atoms, 243 k-points, 2 steps): 16 s on 4 vCPUs (Intel Xeon 6975P-C).", "r²SCAN DFPT electron–phonon coupling with its ground state, Boltzmann resistivity and Eliashberg equations (11 atoms, 243 k-points, 9-point q-mesh, 4,608-point fine k- and q-mesh): 44 min on 60 vCPUs (AMD EPYC).", "Together these used 44 vCPU-hours."]}}